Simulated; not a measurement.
{"material": "amorphous Si₆₁La₃₉ oxide", "family": "optical oxide films and glasses", "design": {"base": "Si", "second": "La", "second_percent": 39, "third": null, "third_percent": 0, "fourth": null, "fourth_percent": 0}, "nominal_atomic_percent": {"La": 13.9, "O": 64.35, "Si": 21.75}, "method": "One cell of this glass, which learned potentials quenched from the melt and DFT then relaxed. One cell's values scatter about the glass's. Springs kept the hot anions from pairing. So fast a quench leaves more disorder than a real glass has, and the composition may really crystallise or unmix. VASP then calculated the cells in r²SCAN+rVV10 at one k-point, without spin. A learned potential proposes how the ions follow a strain or a field, and directions in which it slides are pinned. That can leave one cell's modulus a fifth too high. The moduli are Voigt's averages, an upper bound. Neighbours are counted within 1.32 times the cation's usual distance to its three nearest anions, and their means are over the cations. The mean bond length averages each kind of bond's median. The formation energy is from the elements' crystals and molecules, with no correction. The electrons' responses are plain r²SCAN's. The spectrum is of independent electrons on a finer mesh, with the empty bands raised by HSE06's shift. Tauc's line is fitted where α is 30,000 to 200,000 per cm, and no gap is given where it ends well below the cells' lowest transitions. The index is at 633 nm, from ε∞ in a finite field, with that spectrum's dispersion.", "check_against_measurements": {"summary": "Against measurements on dense films and bulk glasses of oxides and oxynitrides, this method's mean error, and its root-mean-square error in a change, were: density 1% low and 5% (45 cases); Young's modulus 18% low and 21% (29 cases); index 1% high and 3% (34 cases); dielectric constant κ 3% low and 37% (76 cases); Tauc gap 13% low and 23% (31 cases, and 1 with no value). Over amorphous materials of all sorts, they were 1% high and 2% for 50 bond lengths, and 1% high and 13% for 53 coordination numbers. No formation energy or thermal conductivity was compared.", "properties": {"density": {"bar": "met", "least_change_taken_as_resolved": "12%"}, "Young's modulus": {"bar": "missed, with an error in a change of 21% (23% among films), against a bar of 11% and 64% for predicting no change", "least_change_taken_as_resolved": "26%"}, "refractive index": {"bar": "missed, with an error in a change of 4.1% among films, against a bar of 3.5% and 19% for predicting no change", "least_change_taken_as_resolved": "7%"}, "dielectric constant κ": {"bar": "missed, with an error in a change of 37% (45% among films), against a bar of 15% and 90% for predicting no change", "least_change_taken_as_resolved": "57%"}, "Tauc gap": {"bar": "missed, with an error in a change of 23%, against a bar of 9% and 39% for predicting no change", "least_change_taken_as_resolved": "26%"}, "mean bond length": {"bar": "missed, with an error in a change of 2.7% among films, against a bar of 2% and 22% for predicting no change", "least_change_taken_as_resolved": "4%"}, "mean coordination number": {"bar": "missed, with an error in a change of 13% (15% among films), against a bar of 10% and 69% for predicting no change", "least_change_taken_as_resolved": "17%"}}}, "known_limit": "In the comparison with measurements, five of nine films with much La or Zr had a calculated κ of 1.6 to 1.8 times the measured one, though two of LaLuO₃ had a third too little. So a rise in κ that comes from adding either may not be real.", "atoms_in_the_cell": {"La": 14, "O": 65, "Si": 22}, "density_g_per_cm3": 4.136, "youngs_modulus_gpa": 78.22, "mean_coordination": 5.278, "mean_bond_length_angstrom": 2.102, "formation_energy_ev_per_atom": -3.301, "static_dielectric_constant": 11.123, "refractive_index": 1.739, "tauc_gap_ev": 6.567, "bulk_modulus_gpa": 71.722, "shear_modulus_gpa": 29.668, "electronic_dielectric_constant": 2.976, "hse06_gap_between_levels_at_gamma_ev": 5.85, "failures": [], "structure_from_the_learned_potential": {"cubic_cell_side_angstrom": 11.316, "positions_angstrom": {"La": [[8.422, 6.798, 7.843], [1.337, 3.089, 10.992], [2.726, 2.978, 3.428], [5.935, 0.959, 1.603], [2.183, 0.535, 6.616], [11.176, 8.56, 3.424], [11.051, 9.464, 7.714], [8.816, 3.148, 5.735], [8.025, 3.066, 9.68], [7.448, 10.741, 9.18], [3.358, 4.962, 8.281], [3.858, 7.438, 2.946], [7.357, 9.96, 5.457], [0.324, 6.623, 10.679]], "O": [[0.254, 8.885, 9.946], [0.545, 11.084, 2.998], [3.68, 7.827, 5.164], [9.097, 1.084, 8.696], [0.847, 2.251, 2.181], [4.975, 1.125, 6.014], [1.498, 2.718, 5.481], [3.906, 2.764, 10.061], [4.061, 0.947, 8.296], [6.061, 3.04, 0.295], [9.972, 0.973, 1.558], [7.876, 1.037, 11.276], [6.061, 7.028, 9.122], [1.701, 7.127, 1.624], [8.806, 9.208, 7.921], [0.896, 10.599, 0.452], [11.121, 6.043, 3.101], [2.199, 9.358, 6.924], [10.688, 8.521, 1.096], [0.713, 4.776, 1.066], [2.373, 5.294, 3.294], [4.008, 7.554, 7.755], [10.648, 2.7, 9.835], [4.755, 3.428, 7.369], [9.345, 4.1, 3.695], [5.174, 0.427, 10.75], [10.308, 1.416, 4.114], [9.232, 6.753, 10.307], [7.999, 10.536, 1.766], [8.772, 0.584, 5.971], [5.956, 6.461, 3.444], [7.894, 7.773, 1.193], [0.437, 0.454, 8.543], [0.091, 11.051, 5.892], [3.383, 9.502, 0.272], [6.76, 2.756, 5.179], [9.245, 5.491, 1.314], [9.568, 10.038, 4.388], [2.617, 0.623, 10.547], [6.447, 0.305, 3.965], [7.183, 8.75, 3.349], [4.745, 5.072, 10.452], [10.907, 6.801, 8.079], [8.309, 4.453, 7.888], [7.081, 5.703, 11.161], [10.771, 2.481, 7.177], [6.554, 1.631, 8.289], [4.971, 7.441, 0.2], [2.252, 9.299, 3.32], [2.712, 0.509, 4.366], [2.932, 0.185, 1.835], [0.12, 4.855, 6.343], [4.901, 2.212, 3.406], [11.125, 7.573, 5.654], [4.78, 9.272, 9.653], [9.68, 10.486, 10.954], [3.507, 3.551, 1.119], [8.745, 6.686, 3.587], [6.698, 9.462, 11.171], [1.963, 6.627, 6.831], [7.405, 7.478, 5.615], [1.787, 3.274, 7.963], [1.834, 5.133, 9.924], [5.411, 9.429, 1.725], [6.14, 9.272, 7.507]], "Si": [[5.727, 6.359, 10.608], [8.916, 0.106, 0.735], [2.48, 10.806, 0.41], [2.185, 10.882, 3.206], [5.237, 8.357, 8.432], [5.79, 1.625, 4.634], [5.018, 9.137, 0.005], [2.935, 7.981, 6.543], [7.242, 7.201, 4.014], [1.212, 5.733, 2.26], [10.045, 0.104, 5.107], [5.21, 1.915, 7.452], [9.575, 5.453, 2.938], [0.327, 6.453, 6.673], [4.034, 1.125, 9.909], [11.093, 1.196, 2.697], [11.035, 9.592, 11.28], [4.62, 3.631, 11.306], [10.626, 1.596, 8.62], [0.765, 3.39, 6.738], [8.423, 6.519, 0.354], [7.101, 9.129, 1.653]]}}, "structure_relaxed_by_dft": {"cubic_cell_side_angstrom": 11.309, "positions_angstrom": {"La": [[8.416, 6.783, 7.841], [1.352, 3.083, 10.992], [2.737, 2.987, 3.428], [5.933, 0.956, 1.619], [2.196, 0.535, 6.61], [11.188, 8.559, 3.415], [11.061, 9.46, 7.705], [8.815, 3.128, 5.736], [8.016, 3.063, 9.701], [7.466, 10.73, 9.172], [3.367, 4.958, 8.266], [3.858, 7.448, 2.921], [7.363, 9.933, 5.461], [0.338, 6.607, 10.661]], "O": [[0.263, 8.875, 9.94], [0.556, 11.092, 3.005], [3.68, 7.829, 5.148], [9.091, 1.089, 8.701], [0.855, 2.263, 2.185], [4.955, 1.111, 6.025], [1.499, 2.711, 5.465], [3.911, 2.767, 10.063], [4.052, 0.944, 8.302], [6.073, 3.046, 0.288], [9.973, 0.982, 1.549], [7.866, 1.038, 11.263], [6.054, 7.042, 9.119], [1.7, 7.131, 1.619], [8.808, 9.2, 7.896], [0.876, 10.596, 0.463], [11.108, 6.043, 3.1], [2.195, 9.351, 6.916], [10.662, 8.509, 1.094], [0.703, 4.781, 1.057], [2.364, 5.294, 3.296], [4.006, 7.553, 7.748], [10.651, 2.702, 9.838], [4.766, 3.425, 7.378], [9.345, 4.08, 3.692], [5.138, 0.409, 10.778], [10.293, 1.414, 4.111], [9.231, 6.74, 10.299], [8.009, 10.531, 1.776], [8.771, 0.561, 5.979], [5.937, 6.432, 3.421], [7.889, 7.772, 1.191], [0.437, 0.445, 8.54], [0.101, 11.043, 5.885], [3.367, 9.505, 0.255], [6.748, 2.736, 5.23], [9.233, 5.478, 1.316], [9.573, 10.021, 4.373], [2.587, 0.634, 10.533], [6.451, 0.291, 3.984], [7.147, 8.735, 3.341], [4.736, 5.086, 10.45], [10.898, 6.802, 8.066], [8.311, 4.452, 7.889], [7.072, 5.704, 11.154], [10.765, 2.475, 7.175], [6.548, 1.613, 8.312], [4.964, 7.463, 0.203], [2.26, 9.298, 3.3], [2.738, 0.507, 4.366], [2.93, 0.197, 1.824], [0.114, 4.846, 6.332], [4.914, 2.203, 3.414], [11.121, 7.568, 5.636], [4.775, 9.29, 9.64], [9.669, 10.479, 10.939], [3.511, 3.563, 1.126], [8.725, 6.672, 3.581], [6.702, 9.464, 11.165], [1.964, 6.617, 6.819], [7.384, 7.45, 5.608], [1.796, 3.258, 7.953], [1.851, 5.123, 9.913], [5.403, 9.463, 1.716], [6.123, 9.288, 7.486]], "Si": [[5.719, 6.373, 10.608], [8.912, 0.113, 0.733], [2.46, 10.807, 0.404], [2.197, 10.884, 3.201], [5.229, 8.368, 8.421], [5.786, 1.609, 4.654], [5.008, 9.17, 0.002], [2.934, 7.972, 6.531], [7.219, 7.181, 4.001], [1.204, 5.735, 2.257], [10.045, 0.094, 5.1], [5.211, 1.904, 7.463], [9.567, 5.443, 2.94], [0.326, 6.445, 6.658], [4.016, 1.126, 9.915], [11.089, 1.207, 2.695], [11.02, 9.579, 11.274], [4.629, 3.642, 11.303], [10.623, 1.596, 8.621], [0.768, 3.383, 6.729], [8.42, 6.515, 0.358], [7.096, 9.133, 1.645]]}}, "run_times": ["melt and quench on the learned potential PET-MAD-S 1.6, 6 runs (101 atoms): 4,089 to 7,186 s each on 4 vCPUs (AMD EPYC, Intel Xeon).", "r²SCAN+rVV10 relaxation in VASP, 6 runs (101 atoms): 298 to 804 s each on 16 vCPUs (Intel Xeon).", "r²SCAN response to a field in VASP, 4 runs (101 atoms): 1,411 to 2,591 s each on 16 vCPUs (AMD EPYC, Intel Xeon).", "r²SCAN+rVV10 force constants in VASP, 4 runs (101 atoms): 928 to 1,585 s each on 16 vCPUs (AMD EPYC, Intel Xeon).", "r²SCAN+rVV10 elastic constants in VASP, 6 runs (101 atoms): 877 to 2,044 s each on 16 vCPUs (AMD EPYC, Intel Xeon).", "HSE06 levels in VASP, 4 runs (101 atoms): 249 to 333 s each on 16 vCPUs (AMD EPYC, Intel Xeon).", "r²SCAN optical spectrum in VASP, 4 runs (101 atoms): 681 to 1,218 s each on 16 vCPUs (AMD EPYC)."]}